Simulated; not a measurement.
{"formula": "K3Ni2F7", "space_group": "I4/mmm", "property": "band gap and magnetic moments under pressure", "method": {"name": "r²SCAN+U (U = 2.4 eV on Ni), from cells of slightly less and more volume with the shape and atoms relaxed, at 0 K", "program": "dft", "known_error": "In our tests of r²SCAN on nine mostly stiff crystals without moments, the gap's dE/d ln V was on average 1.0 eV from the measured one and its dE/dP 7 meV per GPa, though a soft crystal's error per GPa can be many times that, and those tests say nothing of a magnet's slopes."}, "notes": ["The remaining notes are on the crystal's structure and ground state.", "In our tests on five chlorides and bromides, the gap in r²SCAN with a U was up to 1.5 eV too narrow. We have tested no fluoride, whose gap may be several eV too narrow.", "r²SCAN+U can choose the wrong magnetic order, or give one to a crystal that really has none."], "structure": {"cell": {"a": 4.015, "c": 21.018}, "sites": [["K", "2a", 0, 0, 0], ["K", "4e", 0, 0, 0.1845], ["Ni", "4e", 0, 0, 0.4038], ["F", "2b", 0, 0, 0.5], ["F", "4e", 0, 0, 0.3089], ["F", "8g", 0, 0.5, 0.095]], "relaxed_in": "r²SCAN+U (U = 2.4 eV on Ni)", "starting_structure": "a calculated one from the Materials Project"}, "values": {"gap_slope_with_pressure_meV_per_GPa": 19.3, "gap_slope_with_log_volume_eV": -1.24, "least_direct_gap_slope_with_log_volume_eV": -1.27, "log_moment_slope_with_log_volume": 0.04, "hydrostatic_bulk_modulus_GPa": 64.1}, "ground_state": {"method": "r²SCAN+U", "program": "dft", "energy_above_hull_meV_per_atom": 0, "band_gap_eV": 5.2, "magnetic_order": "antiferromagnetic"}, "notes_on_the_results": {"notes": ["With 2% less and more volume (steps of 0.02 in ln V), and the shape and atoms relaxed, in the same magnetic order, the pressure changes by +1.36 and −1.21 GPa, which is a bulk modulus of 64.1 GPa. Each 1% of volume changes a by 0.31% and c by 0.38%.", "The r²SCAN+U gap changes by +24 meV when squeezed and by −26 meV when stretched, so dE/d ln V is −1.24 eV and dE/dP is 19.3 meV per GPa.", "The least direct gap changes by +25 meV when squeezed and by −26 meV when stretched, so its dE/d ln V is −1.27 eV and its dE/dP is 19.8 meV per GPa.", "The integral of the spin density's size, which is 0.32 μB per atom, changes by −0.08% when squeezed and by +0.07% when stretched, so d ln m/d ln V is 0.04."]}, "run_times": {"this_property": ["r²SCAN+U relaxation in a fixed cell, 6 runs (24 atoms, 128 k-points, spin-polarised): from 29 s to 3.4 min (both of those: 4 steps) on 16 vCPUs (AMD EPYC), summing to 7.2 min.", "r²SCAN+U single point with band energies, 3 runs (24 atoms, 128 k-points, bands at 53 k-points, spin-polarised): 29 to 99 s each on 16 vCPUs (AMD EPYC), summing to 2.7 min.", "Together these used 2.6 vCPU-hours."]}}